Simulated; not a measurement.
{"formula": "Ra2BiI", "space_group": "R-3m", "property": "relaxed structure and formation energy", "method": {"name": "r²SCAN+rVV10", "program": "our DFT code", "known_error": "On compounds with a large volume per atom in our tests, it missed measured formation enthalpies by 0.06 eV per atom and volumes by 1.7% on average."}, "notes": ["A learned potential took the relaxation's first steps, and DFT finished it. No distortion of lower symmetry was looked for, except any that an order of spins or orbitals brings, so the crystal may be unstable against one.", "The values with spin–orbit coupling rest on a further run, with no atom moved. All the others leave it out. In our tests on six compounds, our DFT code and VASP differed by 0.01 eV per atom on average in the coupling's effect on the formation energy.", "The hull is built from a list of measured and predicted phases of these elements, in the same method. Most of those were relaxed by a learned potential and then loosely by DFT, which in a few left the potential's cell as it was.", "Without spin–orbit coupling, which lowers free atoms of Tl, Pb, Bi and Po, the cohesive energy is too high.", "The formation energy is relative to bcc Ra, rhombohedral Bi and solid I₂.", "Our list of phases has no other structure of this formula, so none was compared.", "Nearly all the compounds of Ra from which the hull is built are copies of like elements' compounds, so a missing competing phase is likelier than usual.", "Radium has no stable isotope, so this crystal is radioactive.", "Its two gaps alone don't show whether spin–orbit coupling has inverted the bands.", "Without spin–orbit coupling, the gap in r²SCAN+rVV10 of a compound of Pb, Bi or Po can be far wider than the real one, as it is in PbTe and Bi₂Te₃.", "With spin–orbit coupling a gap in r²SCAN+rVV10 is usually too narrow, unless the bands are inverted, so it needn't be nearer the real one than the gap without."], "values": {"formation_energy_eV_per_atom": -1.473, "energy_above_hull_meV_per_atom": 0, "cohesive_energy_eV_per_atom": 3.31, "band_gap_eV": 1.21, "gap_is_direct": true, "least_direct_gap_eV": 1.21, "density_g_per_cm3": 6.51, "volume_Å3_per_atom": 50.26, "magnetic_order": "none", "formation_energy_with_spin_orbit_eV_per_atom": -1.462, "band_gap_with_spin_orbit_eV": 0.76, "least_direct_gap_with_spin_orbit_eV": 0.81, "dimensions_of_bonding": 3, "is_polar": false, "nearest_neighbours_Å": {"Ra–Bi": 3.57, "Ra–I": 3.83}, "neighbours": {"Ra": "3 Bi at 3.57 Å and 3 I at 3.83 Å", "Bi": "6 Ra at 3.57 Å [octahedron, angles 85 to 95°]", "I": "6 Ra at 3.83 Å [IRa₆ octahedron, angles 87 to 93°]"}, "lowest_mixture_of_other_formulas": [{"formula": "Ra8Bi5I", "space_group": "I-4", "share_of_atoms": 0.7, "formation_energy_eV_per_atom": -1.209, "structure_is_by_analogy": true}, {"formula": "RaI2", "space_group": "Pnma", "share_of_atoms": 0.3, "formation_energy_eV_per_atom": -2.064, "structure_is_by_analogy": true}], "energy_above_that_mixture_meV_per_atom": -7}, "structure": {"cell": {"a": 5.262, "c": 25.153}, "sites": [["Ra", "6c", 0, 0, 0.2591], ["Bi", "3a", 0, 0, 0], ["I", "3b", 0, 0, 0.5]], "relaxed_in": "r²SCAN+rVV10", "before_relaxation": {"source": "a guess, made by putting other elements into another crystal's structure, with its cell estimated from like compounds, by learned potentials and a fit to DFT's volumes", "space_group": "R-3m", "cell": {"a": 5.312, "c": 25.668}, "sites": [["Ra", "6c", 0, 0, 0.2593], ["Bi", "3a", 0, 0, 0], ["I", "3b", 0, 0, 0.5]]}}, "notes_on_the_results": {"notes": ["Through its 3 I, Ra shares edges with 3 Ra, and corners with 9 Ra (Ra–I–Ra 87 to 180°). That count leaves out Bi.", "The relaxed crystal is itself among the listed phases, one built by analogy with a form of Ba₂BiI.", "No moments survive from a start with parallel spins.", "The band gap is direct, at the zone-boundary point k = (0, 0.5, 1). Here k is in the reciprocal axes of the conventional cell."]}, "run_times": {"relaxation_and_ground_state": ["The learned potential PET-MAD, first guess at the structure, which DFT may not use (4 atoms): 12 s on 4 vCPUs (Intel Xeon).", "Our DFT code, r²SCAN+rVV10 single point, 2 runs (4 atoms): 13 s (32 k-points) and 36 s (49 k-points, spin-polarised) on 4 vCPUs (Intel Xeon).", "Our DFT code, r²SCAN+rVV10 relaxation, 2 runs (4 atoms): 73 s (196 k-points, 5 steps) and 2.1 min (49 k-points, 10 steps) on 4 vCPUs (Intel Xeon).", "Our DFT code, r²SCAN+rVV10 single point with band energies, 2 runs (4 atoms, 49 k-points): 14 s (bands at 8 k-points) and 22 s (bands at 36 k-points) on 4 vCPUs (Intel Xeon).", "Our DFT code, r²SCAN+rVV10+SOC single point with band energies (4 atoms, 32 k-points, bands at 7 k-points): 45 s on 4 vCPUs (Intel Xeon).", "Our DFT code, r²SCAN+rVV10+SOC single point with band energies (4 atoms, 32 k-points, with a search for the band edges over many further k-points): 71 s on 16 vCPUs (Intel Xeon).", "Together these used 42 vCPU-minutes."]}}